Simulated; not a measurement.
{"series": "Binding of I⁻, to give Cu(I) with n × iodide, at a net charge of +1 − n", "what_changes": "the number of ligands, n", "about": "These values are gathered from the members' own records, and the series may have further members that aren't given here. A pair of members is compared in the methods that have both. The methods disagree on it if two put it in opposite orders, each by more than any stated margin, and it's otherwise too close to tell if one is within that margin. Signs are counted likewise. A percentage is null where the mean size is within the margin. Agreement between methods doesn't show that they're right.", "quantities": [{"quantity": "log₁₀ K of binding, with 12 outer waters", "methods_and_checks": ["Single points in def2-TZVPD and SMD water, with any CCSD(T) in a local approximation (DLPNO) and near its basis limit, on B3LYP-D4's structures and vibrations of the lowest forms that a learned potential proposed, at 25 °C. Any CCSD(T) has ωB97M-V's outer waters. All methods share their arrangements, which scatter by about 6 kJ/mol a solute, so small differences between members may be chance. Against 553 binding constants that were measured, or follow from measured constants, ωB97M-V's values with 12 outer waters were 2.5 powers of ten off on average (50% of their mean size), with a mean error of +1.8. The other methods' average misses were: PBE0-D3(BJ) 3.3, r²SCAN-D4 2.9, CCSD(T) 2.5 (on 131). Between like-charged cases that differ only in the ion or the ligand, the 2741 changes were off by 67% of their measured mean size, and 92% of the 1754 of a power of ten or more had the right sign. Within one oxidation state, the 2708 changes were off by 67% of their measured mean size, and 92% of the 1736 of a power of ten or more had the right sign. The check of ωB97M-V, whose marks were 2 powers of ten, 50% and 85%, was missed."], "members": [{"member": "n = 1", "note": "[Cu(H₂O)₄]⁺ + I⁻ ⇌ [CuI(H₂O)₃] + H₂O.", "ωB97M-V": 5.2, "PBE0-D3(BJ)": 6.0, "r²SCAN-D4": 5.9, "CCSD(T)": 6.1}, {"member": "n = 2", "note": "[CuI(H₂O)₃] + I⁻ ⇌ [CuI₂(H₂O)₂]⁻ + H₂O.", "ωB97M-V": 1.9, "PBE0-D3(BJ)": 2.3, "r²SCAN-D4": 2.4}], "agreement": {"margin": 0.5, "all methods": {"on_each_member's_sign": {"agree": 2, "disagree": 0}, "on_each_pair's_order": {"agree": 1, "disagree": 0}}, "PBE0-D3(BJ) against ωB97M-V": {"on_each_member's_sign": {"agree": 2, "disagree": 0}, "on_each_pair's_order": {"agree": 1, "disagree": 0}, "mean_difference": 0.6, "mean_absolute_difference_as_percent_of_the_mean_size": 16.9, "mean_absolute_difference_in_changes_between_members_as_percent_of_their_mean_size": 12.1}, "r²SCAN-D4 against ωB97M-V": {"on_each_member's_sign": {"agree": 2, "disagree": 0}, "on_each_pair's_order": {"agree": 1, "disagree": 0}, "mean_difference": 0.6, "mean_absolute_difference_as_percent_of_the_mean_size": 16.9, "mean_absolute_difference_in_changes_between_members_as_percent_of_their_mean_size": 6.1}}}, {"quantity": "log₁₀ K of binding, with no outer waters", "methods_and_checks": ["Single points in def2-TZVPD and SMD water, with any CCSD(T) in a local approximation (DLPNO) and near its basis limit, on B3LYP-D4's structures and vibrations of the lowest forms that a learned potential proposed, at 25 °C. Each species' form was chosen by ωB97M-V, allowing for outer waters, and so needn't be its lowest without them, or in another method. Against 553 binding constants that were measured, or follow from measured constants, ωB97M-V's values with no outer waters were 9.3 powers of ten off on average (185% of their mean size), with a mean error of +9.3. The other methods' average misses were: PBE0-D3(BJ) 10.0, r²SCAN-D4 10.1, LC-ωPBE-D3(BJ) 10.4, CCSD(T) 9.1 (on 188). Between like-charged cases that differ only in the ion or the ligand, the 2741 changes were off by 121% of their measured mean size, and 93% of the 1754 of a power of ten or more had the right sign. Within one oxidation state, the 2708 changes were off by 120% of their measured mean size, and 93% of the 1736 of a power of ten or more had the right sign. The check of ωB97M-V, whose marks were 2 powers of ten, 50% and 85%, was missed."], "members": [{"member": "n = 1", "note": "[Cu(H₂O)₄]⁺ + I⁻ ⇌ [CuI(H₂O)₃] + H₂O.", "ωB97M-V": 9.2, "PBE0-D3(BJ)": 10.1, "r²SCAN-D4": 10.7, "LC-ωPBE-D3(BJ)": 10.1, "CCSD(T)": 10.1}, {"member": "n = 2", "note": "[CuI(H₂O)₃] + I⁻ ⇌ [CuI₂(H₂O)]⁻ + 2 H₂O.", "ωB97M-V": 8.2, "PBE0-D3(BJ)": 9.4, "r²SCAN-D4": 8.4, "LC-ωPBE-D3(BJ)": 9.5, "CCSD(T)": 9.9}], "agreement": {"margin": 0.5, "all methods": {"on_each_member's_sign": {"agree": 2, "disagree": 0}, "on_each_pair's_order": {"agree": 0, "disagree": 0, "too_close_to_tell": 1}}, "PBE0-D3(BJ) against ωB97M-V": {"on_each_member's_sign": {"agree": 2, "disagree": 0}, "on_each_pair's_order": {"agree": 1, "disagree": 0}, "mean_difference": 1.05, "mean_absolute_difference_as_percent_of_the_mean_size": 12.1, "mean_absolute_difference_in_changes_between_members_as_percent_of_their_mean_size": 30.0}, "r²SCAN-D4 against ωB97M-V": {"on_each_member's_sign": {"agree": 2, "disagree": 0}, "on_each_pair's_order": {"agree": 1, "disagree": 0}, "mean_difference": 0.85, "mean_absolute_difference_as_percent_of_the_mean_size": 9.8, "mean_absolute_difference_in_changes_between_members_as_percent_of_their_mean_size": 130.0}, "LC-ωPBE-D3(BJ) against ωB97M-V": {"on_each_member's_sign": {"agree": 2, "disagree": 0}, "on_each_pair's_order": {"agree": 1, "disagree": 0}, "mean_difference": 1.1, "mean_absolute_difference_as_percent_of_the_mean_size": 12.6, "mean_absolute_difference_in_changes_between_members_as_percent_of_their_mean_size": 40.0}, "CCSD(T) against ωB97M-V": {"on_each_member's_sign": {"agree": 2, "disagree": 0}, "on_each_pair's_order": {"agree": 0, "disagree": 0, "too_close_to_tell": 1}, "mean_difference": 1.3, "mean_absolute_difference_as_percent_of_the_mean_size": 14.9, "mean_absolute_difference_in_changes_between_members_as_percent_of_their_mean_size": 80.0}}}, {"quantity": "the product's shortest bond from the centre to that ligand, in Å", "methods_and_checks": ["B3LYP-D4 in C-PCM water, with no outer waters. Each species' form was chosen by ωB97M-V, allowing for outer waters, and so needn't be its lowest without them, or in another method."], "members": [{"member": "n = 1", "note": "In [CuI(H₂O)₃].", "B3LYP-D4": 2.528}, {"member": "n = 2", "note": "In [CuI₂(H₂O)]⁻.", "B3LYP-D4": 2.537}]}]}